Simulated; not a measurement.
{"formula": "Nb2Zn3Al", "space_group": "R-3m", "property": "surface energy and work function", "of": {"face": "(0 1 -1 2)", "terminations": ["2 Zn, with Nb at 0.87 Å beneath it as cut", "Nb, with ZnAl at 0.90 Å beneath it as cut"]}, "method": {"name": "r²SCAN on a slab", "program": "dft", "known_error": "In our r²SCAN tests, work functions were 0.2 eV too low on average and up to 0.7 (37 faces of 16 crystals), and five elements' mean surface energies within 21% of measurement; compounds' are untested."}, "notes": ["The surface stress is rough: in our test on one face of a metal, it went from 0.8 to 1.9 N/m with the mesh and the thickness.", "The slab's two sides differ, so its energy and stress are their means, and any pair of numbers is in the order of the terminations.", "The slab is bare and stoichiometric. A learned potential (PET-OMat) chose its cut and starting positions, from which r²SCAN relaxed it, with its middle held. A reconstruction may have been missed, and no other thickness was tried."], "structure": {"cell": {"a": 5.003, "c": 12.418}, "sites": [["Nb", "6c", 0, 0, 0.3728], ["Zn", "9d", 0.5, 0, 0.5], ["Al", "3a", 0, 0, 0]], "relaxed_in": "r²SCAN", "starting_structure": "a calculated one from the Alexandria database", "slab": {"atoms": 24, "thickness_A": 14.2, "surface_cell": {"a": 5.0, "b": 5.05, "gamma": 90.0}}}, "values": {"mean_surface_energy_J_per_m2": 2.34, "work_function_eV": [4.51, 3.57], "mean_tensile_surface_stress_averaged_over_directions_N_per_m": 2.1, "outer_atoms_move_out_from_slab_middle_A": [{"Zn": -0.01}, {"Nb": -0.29}]}, "ground_state": {"method": "r²SCAN", "program": "dft", "energy_above_hull_meV_per_atom": 0, "magnetic_order": "none"}, "notes_on_the_results": {"notes": ["The cut breaks 31.7 Nb–Zn (2.94 to 2.96 Å), 7.9 Nb–Al (2.93 Å), 7.9 Nb–Nb (3.05 Å), 7.9 Zn–Al (2.52 Å) and 7.9 Zn–Zn (2.50 Å) bonds per nm², for the two new faces together.", "Another cut of this face gives 2.19 J/m², as the mean of its two sides.", "Another cut of this face gives 2.34 J/m²."]}, "run_times": {"this_property": ["The learned potential PET-OMat, first guess at the structure, which DFT may not use (6 atoms): 9 s on 4 vCPUs (AMD EPYC).", "The learned potential PET-OMat, screening and relaxations of candidate slabs, 3 runs (at most 112 atoms): from 46 s (1 face) to 3.4 min (12 faces) on 16 vCPUs (AMD EPYC), summing to 5.0 min.", "r²SCAN relaxation in a fixed cell, 5 runs (cell with vacuum): from 23 s (24 atoms, 64 k-points, 5 steps) to 2.1 min (48 atoms, 36 k-points, 5 steps) on 16 vCPUs (Intel Xeon), summing to 7.2 min.", "r²SCAN single point, 7 runs: from 21 s (12 atoms, 1,216 k-points) to 2.0 min (48 atoms, 64 k-points, cell with vacuum) on 16 vCPUs, summing to 7.2 min.", "r²SCAN single point, 3 runs (6 atoms): from 39 s (1,936 k-points) to 79 s (2,299 k-points) on 4 vCPUs (Intel Xeon), summing to 3.1 min.", "Together these used 5.4 vCPU-hours.", "These runs were for 5 cuts of its faces together."]}}